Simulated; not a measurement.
{"formula": "Ca3Au8Sb3", "space_group": "C2/m", "property": "Mössbauer parameters", "of": {"nucleus": "197Au"}, "method": {"name": "r²SCAN", "program": "dft", "known_error": "Those of linear gold(I) were 11 to 38% too small, and those of square-planar gold(III) up to 1.9 mm/s off, most of all where the measured one is near zero."}, "notes": ["Spin–orbit coupling is left out, which can move the gradients at and beside Au and Sb. In our tests it moved some heavy elements' by next to nothing, and Bi's in Bi₂Se₃ by over half.", "Where the asymmetry is near 1, the signs and Vzz's axis say little.", "The line was fitted to shifts from −1.47 to +2.45 mm/s, so one outside that range may be further off."], "values": {"sites": {"Au1": {"isomer_shift_mm_per_s": null, "quadrupole_splitting_mm_per_s": 2.5, "Vzz_1e21_V_per_m2": 22.9, "asymmetry": 0.43, "Vzz_axis": "at 72° to its shortest bond (to Au)"}, "Au2": {"isomer_shift_mm_per_s": null, "quadrupole_splitting_mm_per_s": 0.51, "Vzz_1e21_V_per_m2": 4.36, "asymmetry": 0.77, "Vzz_axis": "at 74° to its shortest bond (to Sb)"}, "Au3": {"isomer_shift_mm_per_s": null, "quadrupole_splitting_mm_per_s": 1.51, "Vzz_1e21_V_per_m2": 13.3, "asymmetry": 0.63, "Vzz_axis": "towards a neighbouring Au"}, "Au4": {"isomer_shift_mm_per_s": null, "quadrupole_splitting_mm_per_s": 1.25, "Vzz_1e21_V_per_m2": 10.6, "asymmetry": 0.85, "Vzz_axis": "along c"}}}, "structure": {"cell": {"a": 16.634, "b": 4.636, "c": 9.776, "beta": 123.72}, "sites": [["Ca", "2a", 0, 0, 0], ["Ca", "4i", 0.3023, 0, 0.2809], ["Au", "4i", 0.1302, 0, 0.8534], ["Au", "4i", 0.1404, 0, 0.4232], ["Au", "4i", 0.3376, 0, 0.9768], ["Au", "4i", 0.4997, 0, 0.3071], ["Sb", "2c", 0, 0, 0.5], ["Sb", "4i", 0.334, 0, 0.7026]], "relaxed_in": "r²SCAN", "starting_structure": "a calculated one from the Alexandria database"}, "ground_state": {"method": "r²SCAN", "program": "dft", "energy_above_hull_meV_per_atom": 58, "magnetic_order": "none"}, "notes_on_the_results": {"notes": ["The parameters are for atoms at rest. Velocities are for the γ ray of 77.3 keV. The splitting has the sign of eQVzz, for the ground level's tabulated quadrupole moment Q of +547 mb (Stone, IAEA, INDC(NDS)-0833, 2021). A site's number counts its element's sites in the structure's order.", "At Au1 the isomer shift comes out as +2.96 mm/s.", "At Au2 the isomer shift comes out as +1.73 mm/s.", "At Au3 the isomer shift comes out as +2.52 mm/s.", "At Au4 the isomer shift comes out as +1.10 mm/s.", "By Löwdin's projections in the DFT code, Au1's d orbitals hold 9.73 electrons, and dxy + dx²−y² − (dxz + dyz)/2 − dz² is −0.03, with z along the axis of Vzz; Au3's d orbitals hold 9.71 electrons, and dxy + dx²−y² − (dxz + dyz)/2 − dz² is −0.04, with z along the axis of Vzz; Au4's d orbitals hold 9.74 electrons, and dxy + dx²−y² − (dxz + dyz)/2 − dz² is 0.00, with z along the axis of Vzz. These counts move charge from anions to cations, so they compare only between sites with like neighbours, and to about 0.03 electron. A positive imbalance makes Vzz more positive, but uneven p orbitals, which aren't counted, often outweigh it.", "The isomer shift is against a source in Pt, from the density at the nucleus by a straight line that is fitted to the measured shifts of 12 sites. It misses those by nearly a fifth of their range, so the shift isn't given as a value."]}, "run_times": {"this_property": ["r²SCAN single point with electric field gradients (14 atoms, 675 k-points): 35 s on 16 vCPUs (Intel Xeon).", "r²SCAN single point with electric field gradients on a coarser k-mesh as a check (14 atoms, 288 k-points): 2.5 min on 4 vCPUs (Intel Xeon).", "r²SCAN single point (14 atoms, 288 k-points): 36 s on 16 vCPUs (Intel Xeon).", "Together these used 29 vCPU-minutes."]}}